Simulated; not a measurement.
{"formula": "MnFe(BO3)2", "space_group": "P-1", "property": "relaxed structure and formation energy", "method": {"name": "r²SCAN+U (U = 1.7 eV on Mn and 2.5 eV on Fe)", "program": "dft", "known_error": "On oxides and halides with a U in our tests, it missed measured formation enthalpies by 0.03 eV per atom and volumes by 1% on average. Its competing phases and elements may have used any of our builds. Put on one zero, their energies agreed within 0.13 meV per atom in nine of ten, but about one magnetic run in fifty ended in another state."}, "notes": ["A learned potential took the relaxation's first steps, and DFT finished it. No distortion of lower symmetry was looked for, except any that an order of spins or orbitals brings, so the crystal may be unstable against one.", "The hull is built from a list of measured and predicted phases of these elements, in the same method. Most of those were relaxed by a learned potential and then loosely by DFT, which in a few left the potential's cell as it was.", "The energies of the metals with a U, and of O₂, F₂ and Cl₂, each have a shift that is fitted to measured formation enthalpies.", "A label such as O1 counts that element's sites, in the structure's order.", "The formation energy is relative to Mn's fitted energy, Fe's fitted energy, α-rhombohedral B and O₂'s fitted energy.", "Our list of phases has no other structure of this formula, so none was compared.", "In our tests on oxides, the gap in r²SCAN with a U missed measured ones by 0.5 eV on average, and was about as often too wide as too narrow.", "r²SCAN+U can choose the wrong magnetic order, or give one to a crystal that really has none.", "With a U, an order of the d orbitals can distort a crystal far more than it really does."], "caution": "Some of these results are doubtful; see the notes after them.", "values": {"formation_energy_eV_per_atom": -2.261, "energy_above_hull_meV_per_atom": 10, "band_gap_eV": 0.72, "gap_is_direct": false, "least_direct_gap_eV": 0.98, "density_g_per_cm3": 4.2, "volume_Å3_per_atom": 9.03, "magnetic_order": "ferrimagnetic", "kind_of_order_is_decided_in_this_method": true, "net_moment_μB_per_formula_unit": 1.0, "dimensions_of_bonding": 3, "is_polar": false, "nearest_neighbours_Å": {"B–O": 1.36, "Mn–O": 1.95, "Fe–O": 1.97}, "neighbours": {"Mn": "6 O (2 at 1.95, 2 at 1.96 and 2 at 2.20 Å) [MnO₆ octahedron, uneven bonds, angles 87 to 93°]", "Fe": "6 O (2 at 1.97 and 4 at 2.07 Å) [FeO₆ octahedron]", "B": "3 O (1 at 1.36, 1 at 1.38 and 1 at 1.39 Å)", "O1": "1 B at 1.39 Å, 1 Mn at 1.95 Å and 1 Fe at 2.07 Å", "O2": "1 B at 1.38 Å, 1 Mn at 1.96 Å and 1 Fe at 2.07 Å", "O3": "1 B at 1.36 Å, 1 Fe at 1.97 Å and 1 Mn at 2.20 Å"}, "shortest_distances_of_other_pairs_Å": {"Mn–Fe": 3.56}, "lowest_mixture_of_other_formulas": [{"formula": "FeBO3", "space_group": "R-3c", "share_of_atoms": 0.5, "formation_energy_eV_per_atom": -2.195, "structure_is_from": "the Materials Project"}, {"formula": "MnBO3", "space_group": "C2/c", "share_of_atoms": 0.5, "formation_energy_eV_per_atom": -2.346, "structure_is_from": "the Materials Project"}], "energy_above_that_mixture_meV_per_atom": 10}, "structure": {"cell": {"a": 4.577, "b": 4.613, "c": 5.45, "alpha": 89.64, "beta": 66.17, "gamma": 61.84}, "sites": [["Mn", "1a", 0, 0, 0], ["Fe", "1g", 0, 0.5, 0.5], ["B", "2i", 0.488, 0.7596, 0.2478], ["O", "2i", 0.1981, 0.0521, 0.2423], ["O", "2i", 0.2102, 0.236, 0.7552], ["O", "2i", 0.4762, 0.471, 0.2603]], "relaxed_in": "r²SCAN+U (U = 1.7 eV on Mn and 2.5 eV on Fe)", "before_relaxation": {"source": "a calculated one from the Open Quantum Materials Database", "space_group": "R-3", "cell": {"a": 4.65, "c": 14.581}, "sites": [["Mn", "3a", 0, 0, 0], ["Fe", "3b", 0, 0, 0.5], ["B", "6c", 0, 0, 0.2479], ["O", "18f", 0.0073, 0.3003, 0.2484]]}}, "notes_on_the_results": {"notes": ["The crystal's relaxation began in space group R-3 with 10 atoms in the primitive cell, and didn't keep that symmetry.", "Through its 6 O, Mn shares corners with 6 Fe and 6 B. Through its 6 O, Fe shares corners with 6 Mn and 6 B. Through its 3 O, B shares corners with 3 Mn and 3 Fe.", "Occupations of the d shells' natural orbitals, out of 1 for each spin, with U = 2.5 eV on Fe and 1.7 eV on Mn: Mn, majority 1.00, 0.99 × 2, 0.98, 0.43 and minority 0.24, 0.15, 0.08, 0.05, 0.04; Fe, majority 1.00 × 3, 0.99 × 2 and minority 0.27, 0.22, 0.10, 0.08, 0.06.", "The electrons with a U may settle in several states, and this is the lowest that a search found in this cell. The orbitals with a U have less symmetry than the starting structure, and the atoms were free to follow.", "The band gap is indirect, from the zone-boundary point k = (0, 0.5, 0) to the zone-boundary point k = (0.5, 0, 0). Both edges of the gap belong to the minority spin. The least direct gap within one spin lies at the zone-boundary point k = (0.5, 0, 0). Here k is in the reciprocal axes of the conventional cell."]}, "run_times": {"relaxation_and_ground_state": ["The learned potential PET-OMat, first guess at the structure, which DFT may not use (10 atoms): 9 s on 4 vCPUs (Intel Xeon).", "r²SCAN+U single point (10 atoms, 100 k-points, spin-polarised): 12 s on 4 vCPUs (AMD EPYC).", "r²SCAN+U search for the lowest filling of the orbitals, 4 runs (10 atoms, spin-polarised, light settings): from 8 s (36 k-points) to 74 s (25 k-points) on 4 vCPUs (AMD EPYC), summing to 1.8 min.", "r²SCAN+U single point, 18 runs (10 atoms, spin-polarised): from 8 s (60 k-points, light settings) to 20 s (100 k-points) on 4 vCPUs (AMD EPYC), summing to 4.3 min.", "r²SCAN+U single point, 13 runs (spin-polarised): from 8 s (20 atoms, 60 k-points, light settings) to 23 s (10 atoms, 432 k-points) on 16 vCPUs (AMD EPYC), summing to 2.5 min.", "r²SCAN+U relaxation, 5 runs (10 atoms, spin-polarised): from 22 s (210 k-points, 7 steps) to 45 s (210 k-points, 11 steps) on 16 vCPUs (AMD EPYC), summing to 2.6 min.", "r²SCAN+U single point with band energies, 2 runs (10 atoms, 432 k-points, spin-polarised): 13 s (bands at 14 k-points) and 25 s (bands at 736 k-points) on 16 vCPUs (AMD EPYC).", "Together these used 2.0 vCPU-hours."]}}